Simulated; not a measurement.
{"formula": "LaY2Zn4Si4", "space_group": "Immm", "property": "electric field gradients and quadrupole couplings", "method": {"name": "r²SCAN", "program": "dft", "known_error": "In our tests on 74 crystals, 83 quadrupole couplings of various elements lay typically 10% from the measured ones, and within 25% four times in five, though small ones can be far off."}, "notes": ["The gradients are for atoms at rest. Vzz is the tensor's principal value of largest size. A coupling is the size of eQVzz/h, for the isotope's tabulated quadrupole moment Q (Stone, IAEA, INDC(NDS)-0833, 2021). A site's number counts its element's sites in the structure's order."], "caution": "Some of these results are doubtful; see the notes after them.", "values": {"sites": {"La": {"Vzz_1e21_V_per_m2": 1.76, "asymmetry": 0.73, "Vzz_axis": "along a", "isotope": "139La", "quadrupole_coupling_size_MHz": 8.79, "highest_NQR_line_MHz": 1.78}, "Y": {"Vzz_1e21_V_per_m2": -2.29, "asymmetry": 0.32}, "Zn1": {"Vzz_1e21_V_per_m2": -2.88, "asymmetry": 0.17, "isotope": "67Zn", "quadrupole_coupling_size_MHz": 8.48, "highest_NQR_line_MHz": 2.53}, "Zn2": {"Vzz_1e21_V_per_m2": 1.21, "asymmetry": 0.16, "isotope": "67Zn", "quadrupole_coupling_size_MHz": 3.57, "highest_NQR_line_MHz": 1.07}, "Si1": {"Vzz_1e21_V_per_m2": 2.83, "asymmetry": 0.15}, "Si2": {"Vzz_1e21_V_per_m2": null}}}, "structure": {"cell": {"a": 4.16, "b": 4.12, "c": 24.532}, "sites": [["La", "2a", 0, 0, 0], ["Y", "4j", 0.5, 0, 0.3551], ["Zn", "4i", 0, 0, 0.2498], ["Zn", "4j", 0.5, 0, 0.0964], ["Si", "4i", 0, 0, 0.451], ["Si", "4j", 0.5, 0, 0.1913]], "relaxed_in": "r²SCAN", "starting_structure": "a calculated one from the Open Quantum Materials Database"}, "ground_state": {"method": "r²SCAN", "program": "dft", "energy_above_hull_meV_per_atom": 35, "magnetic_order": "none"}, "notes_on_the_results": {"notes": ["In 10²¹ V/m², Vzz comes out as +0.33 (asymmetry 0.36) at Si2. That isn't given as a value, since it changes much with the k-points.", "At Y, Zn1, Zn2 and Si1, a coarser mesh of k-points may change the gradient by up to a quarter, or by 0.04 × 10²¹ V/m² where it is small."]}, "run_times": {"this_property": ["r²SCAN single point with electric field gradients (11 atoms, 960 k-points): 15 s on 16 vCPUs (AMD EPYC).", "r²SCAN single point with electric field gradients (11 atoms, 384 k-points): 27 s on 4 vCPUs (AMD EPYC).", "Together these used 5.8 vCPU-minutes."]}}